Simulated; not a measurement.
{"formula": "MoPd5Au2", "space_group": "I4/mmm", "property": "magnetic ground state among collinear orders", "method": {"name": "r²SCAN", "program": "dft", "known_error": "On metals with no moment on V to Ni or in an f shell in our tests, it told rightly whether a magnet has a net moment or is an antiferromagnet in 4 of 7, gave moments to 7 of 18 that have no magnetic order, and made weak magnets' moments several times too large. Its competing phases and elements may have used any of our builds. Put on one zero, their energies agreed within 0.13 meV per atom in nine of ten, but about one magnetic run in fifty ended in another state."}, "notes": ["The moments are spins alone, and a site's is that within a sphere whose radius is about 0.4 of its atom's shortest bond.", "The values with spin–orbit coupling rest on a further run, with no atom moved and the spins started along c. All the others leave it out.", "r²SCAN can give a metal moments that are too large, or that the real one lacks, and can choose the wrong order."], "caution": "Some of these results are doubtful; see the notes after them.", "values": {"magnetic_order": "antiferromagnetic", "kind_of_order_is_decided_in_this_method": true, "net_moment_μB_per_formula_unit": 0.0, "site_moments_μB": {"Mo": [0.88, -0.88]}, "with_spin_orbit": {"sizes_of_spin_moments_μB": {"Mo": 0.89}}, "without_it_on_the_same_k_points": {"sizes_of_spin_moments_μB": {"Mo": 0.91}}, "list_of_orders": [{"order": "the ground state's order (spins opposed in all of the Mo–Mo pairs at 3.97 Å and half at 8.38 Å)", "energy_meV_per_magnetic_atom": -5.3}, {"order": "parallel spins", "energy_meV_per_magnetic_atom": 0}, {"order": "spins opposed in none of the Mo–Mo pairs at 3.97 Å and half at 8.38 Å", "energy_meV_per_magnetic_atom": 9.6}, {"order": "spins opposed in none of the Mo–Mo pairs at 3.97 Å and all at 8.38 Å (0.7 μB on Mo)", "energy_meV_per_magnetic_atom": 19.3}]}, "structure": {"cell": {"a": 3.971, "c": 15.789}, "sites": [["Mo", "2a", 0, 0, 0], ["Pd", "2b", 0, 0, 0.5], ["Pd", "8g", 0, 0.5, 0.1176], ["Au", "4e", 0, 0, 0.2529]], "relaxed_in": "r²SCAN", "starting_structure": "a calculated one from the Alexandria database"}, "ground_state": {"method": "r²SCAN", "program": "dft", "energy_above_hull_meV_per_atom": 23}, "notes_on_the_results": {"notes": ["By their coarse meshes of k-points, the list's energies can be several meV off.", "Spins are opposed in all of the Mo–Mo pairs at 3.97 Å and in none at 5.62 Å. The spins form alternating (110) layers, 2.8 Å apart.", "This is the lowest state found from six collinear starts. The list's distances and energies, per Mo, are from rougher runs with fewer k-points, on the structure relaxed from parallel spins. With the full k-points, and relaxed only where that promised a gain, this state lies 5.6 meV per Mo below parallel spins. Relaxing this order promised next to no gain, so its structure is the one to which the parallel start relaxed. The list leaves out the state without moments, which lies at +39."]}}